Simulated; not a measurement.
{"formula": "CePuMg2Hg4", "space_group": "R-3m", "property": "relaxed structure and formation energy", "method": {"name": "r²SCAN", "program": "dft", "known_error": "On compounds of Pa to Cm in our tests, with or without rVV10, it missed over 50 measured formation enthalpies by 0.07 to 0.08 eV per atom and 147 volumes by 2.2% on average."}, "notes": ["A learned potential took the relaxation's first steps, and DFT finished it. No distortion of lower symmetry was looked for, except any that an order of spins or orbitals brings, so the crystal may be unstable against one.", "The values with spin–orbit coupling rest on a further run, with no atom moved and the spins started along c. All the others leave it out. With Pa to Cm we haven't tested the coupling's effect on the formation energy against measurement, and it can differ much between functionals and between programs.", "The hull is built from a list of measured and predicted phases of these elements, in the same method. Most of those were relaxed by a learned potential and then loosely by DFT, which in a few left the potential's cell as it was.", "In our tests the cohesive energies of Th to Cm missed by up to 1 eV per atom.", "The density takes Pu's mass number as 244.", "The states at the Fermi level are averaged over about 0.1 eV.", "A label such as Hg1 counts that element's sites, in the structure's order.", "Our list of phases has no other structure of this formula, so none was compared.", "r²SCAN leaves the 4f electron of trivalent Ce at the Fermi level, which can make an insulator a metal. A partly filled 4f shell has several states in r²SCAN, and a calculation can end in one that is up to 0.1 eV per atom above the lowest.", "A partly filled 5f shell has several states in r²SCAN, and a calculation can end in one that is up to 0.1 eV per atom above the lowest, with another gap and another ranking of the magnetic orders. In our tests, r²SCAN's volumes for metals with moments on plutonium ran from 6% too small to 10% too large.", "The moments on plutonium are the spins alone, without the orbital moment, which opposes the spin and is usually as large or larger. The real moments on plutonium, and their order, may be quite different, and in many such metals they vanish. With five 5f electrons plutonium's real moment is about 1 μB at most, and with six it is zero, so a larger spin here doesn't mean a larger real moment.", "Plutonium has no stable isotope, so this crystal is radioactive.", "DFT can miss strong correlation in the 5f bands of plutonium, so the real states at the Fermi level may be quite different.", "r²SCAN can give a metal moments that are too large, or that the real one lacks, and can choose the wrong order.", "The moment on Ce is the spin alone, without the orbital moment, which opposes the spin and is usually larger."], "structure": {"cell": {"a": 5.147, "c": 25.285}, "sites": [["Ce", "3a", 0, 0, 0], ["Pu", "3b", 0, 0, 0.5], ["Mg", "6c", 0, 0, 0.2487], ["Hg", "6c", 0, 0, 0.126], ["Hg", "6c", 0, 0, 0.3769]], "relaxed_in": "r²SCAN", "before_relaxation": {"source": "a calculated one from the Alexandria database", "space_group": "R-3m", "cell": {"a": 5.165, "c": 25.363}, "sites": [["Ce", "3a", 0, 0, 0], ["Pu", "3b", 0, 0, 0.5], ["Mg", "6c", 0, 0, 0.2491], ["Hg", "6c", 0, 0, 0.1257], ["Hg", "6c", 0, 0, 0.376]]}}, "values": {"formation_energy_eV_per_atom": -0.441, "energy_above_hull_meV_per_atom": 0, "cohesive_energy_eV_per_atom": 2.0, "band_gap_eV": 0.0, "states_at_fermi_level_per_eV_per_atom": 0.67, "unenhanced_sommerfeld_coefficient_mJ_per_K2_per_mol_of_atoms": 1.57, "density_g_per_cm3": 10.61, "volume_Å3_per_atom": 24.17, "magnetic_order": "antiferromagnetic", "kind_of_order_is_decided_in_this_method": true, "net_moment_μB_per_formula_unit": 0.0, "formation_energy_with_spin_orbit_eV_per_atom": -0.48, "band_gap_with_spin_orbit_eV": 0.0, "states_at_fermi_level_with_spin_orbit_per_eV_per_atom": 0.67, "dimensions_of_bonding": 3, "is_polar": false, "nearest_neighbours_Å": {"Mg–Hg": 3.1, "Pu–Hg": 3.11, "Ce–Hg": 3.17}, "neighbours": {"Ce": "8 Hg (6 at 3.17 and 2 at 3.19 Å) and 6 Mg at 3.66 Å", "Pu": "8 Hg (2 at 3.11 and 6 at 3.14 Å) and 6 Mg at 3.62 Å", "Mg": "8 Hg (1 at 3.10, 6 at 3.15 and 1 at 3.24 Å), 3 Pu at 3.62 Å and 3 Ce at 3.66 Å", "Hg1": "4 Mg (1 at 3.10 and 3 at 3.15 Å), 3 Pu at 3.14 Å and 1 Ce at 3.19 Å", "Hg2": "1 Pu at 3.11 Å, 4 Mg (3 at 3.15 and 1 at 3.24 Å) and 3 Ce at 3.17 Å"}, "shortest_distances_of_other_pairs_Å": {"Hg–Hg": 3.61}, "lowest_mixture_of_other_formulas": [{"formula": "CeMgHg2", "space_group": "Fm-3m", "share_of_atoms": 0.5, "formation_energy_eV_per_atom": -0.504, "structure_is_from": "the Materials Project"}, {"formula": "PuMgHg2", "space_group": "Fm-3m", "share_of_atoms": 0.5, "formation_energy_eV_per_atom": -0.377, "structure_is_by_analogy": true}], "energy_above_that_mixture_meV_per_atom": 0}, "notes_on_the_results": {"notes": ["The formation energy is relative to fcc Ce, distorted δ-Pu (not its usual form, antiferromagnetic in r²SCAN, unlike the real metal), hcp Mg and solid Hg."]}, "run_times": {"relaxation_and_ground_state": ["The learned potential PET-OMat, first guess at the structure, which DFT may not use (8 atoms): 8 s on 4 vCPUs (AMD EPYC).", "r²SCAN single point, 4 runs (8 atoms, spin-polarised): from 24 s (49 k-points) to 48 s (196 k-points, light settings) on 4 vCPUs (AMD EPYC), summing to 2.5 min.", "r²SCAN single point, 6 runs (spin-polarised): from 36 s (16 atoms, 100 k-points, light settings) to 98 s (16 atoms, 98 k-points, light settings) on 16 vCPUs, summing to 6.7 min.", "r²SCAN relaxation (8 atoms, 242 k-points, spin-polarised, 5 steps): 37 s on 16 vCPUs (AMD EPYC).", "r²SCAN single point with band energies (16 atoms, 240 k-points, bands at 192 k-points, spin-polarised): 2.9 min on 16 vCPUs (AMD EPYC).", "r²SCAN single point with density of states (16 atoms, 54 k-points, 432-point k-mesh for the density of states, spin-polarised): 1.8 min on 16 vCPUs (Intel Xeon).", "r²SCAN+SOC single point with density of states (16 atoms, 54 k-points, 432-point k-mesh for the density of states): 34 min on 16 vCPUs (AMD EPYC).", "Together these used 13 vCPU-hours."]}}